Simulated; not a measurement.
{"formula": "MgSn2O5", "space_group": "Cmcm", "property": "point defect", "of": {"defect": "Mg vacancy"}, "method": {"name": "HSE06 supercell at one k-point, with the atoms held where r²SCAN left them after a search in PBEsol, and corrected for its size", "program": "VASP 6.6.1, with our DFT code for the band gap and the permittivities, and pydefect 0.10.1 for the correction", "known_error": "This sort of defect wasn't checked systematically, but donors' levels deeper than 0.1 eV were 0.3 eV from measured ones on average, and anion vacancies' 0.5 eV; it binds localised holes less deeply than our study in r²SCAN, by up to 2 eV in the widest gaps."}, "notes": ["Charges from +4 to −2 were calculated, in a supercell of 80 atoms whose images lie 10.2 Å apart. There, at one mean-value k-point, away from Γ, VASP relaxed 54 defect structures with PBEsol, and then, with r²SCAN, the best at each charge that the defect held. A relaxation stops, often at its first step in the second functional, once it is predicted to gain under 4 meV more in the first or 8 meV in the second, and that gain is counted. One that runs out of steps may have up to 50 meV left. The size correction (after Kumagai and Oba) uses a static permittivity of 8.1 to 10.8 by axis.", "VASP then ran HSE06 on seven of the defect's structures and on the perfect cell, with the atoms held. Those are the states that were stable in r²SCAN or might become so, and the hybrid hasn't tested any other charge. The valence-band top is the perfect cell's highest level, moved by r²SCAN's step from its k-point to the true top, and the gap of 3.6 eV is HSE06's by our DFT code. These values leave out spin–orbit coupling, which hardly changes the ground state's gap.", "Only the nearest neighbours are listed, so longer bonds may be left out.", "The remaining notes are on the crystal's structure and ground state.", "The gap in r²SCAN is typically 20 to 30% too narrow, by our tests."], "caution": "Some of these results are doubtful; see the notes after them.", "structure": {"cell": {"a": 3.941, "b": 10.319, "c": 10.214}, "sites": [["Mg", "4c", 0, 0.1877, 0.25], ["Sn", "8f", 0, 0.1356, 0.5666], ["O", "4c", 0, 0.7745, 0.25], ["O", "8f", 0, 0.0516, 0.1151], ["O", "8f", 0, 0.3059, 0.0642]], "relaxed_in": "r²SCAN", "starting_structure": "a calculated one from the Materials Project"}, "values": {"host_band_gap_eV": 3.6, "stable_charges": null, "transition_levels": [{"charges": "+3/+1", "above_valence_band_eV": null, "below_conduction_band_eV": null}, {"charges": "+1/0", "above_valence_band_eV": 1.72, "below_conduction_band_eV": 1.89}, {"charges": "0/-2", "above_valence_band_eV": 2.23, "below_conduction_band_eV": 1.37}]}, "ground_state": {"method": "r²SCAN", "program": "our DFT code", "energy_above_hull_meV_per_atom": 57, "magnetic_order": "none"}, "notes_on_the_results": {"notes": ["The study in r²SCAN has these doubts. The closed shell at a charge of +2 came out unstable beside a stable open one, from whose structure it wasn't started. So a lower form or spin of it may have been missed, and its energy and levels aren't settled. With the Fermi level at the valence-band top, Sn on Mg's site and a distant vacancy of Sn together cost 1.2 eV less, so there this vacancy may turn into such a pair. By this method a hole also traps itself in the perfect crystal, by 0.78 eV, so no more than the rest of its depth binds it to the defect. The hybrid ran only on its structures, so a level beside a charge of +2 isn't settled here either.", "As the Fermi level rises through the gap, the defect's charge seems to go from +3 to +1, then 0, then −2. (+3/+1) isn't settled, and came out 0.01 eV above the valence-band top and 3.59 eV below the conduction-band bottom. It takes more than one electron at once, but there the charge +2 lies 0.01 eV higher, so near that a negative U isn't shown. (+1/0) lies 1.72 eV above the valence-band top and 1.89 eV below the conduction-band bottom. (0/−2) lies 2.23 eV above the valence-band top and 1.37 eV below the conduction-band bottom. It takes more than one electron at once (negative U), and there the charge −1 lies 0.11 eV higher.", "Counting from the valence-band top, the study from r²SCAN's energies, in the same gap, has (+3/+1) at 0.16 eV; (+1/0) at 1.57 eV; (0/−1) unsettled at 1.58 eV; (−1/−2) at 2.63 eV. That study's energy at a charge of −1 isn't plain r²SCAN's, whose self-interaction tends to spread a carrier. The trapped hole's energy is taken from its orbital, as calculated in the same structure without that carrier. Not all of that study's levels are settled.", "At a charge of −2, its 6 nearest O (at first 1.97 to 2.26 Å away) move by up to 0.3 Å outwards. At a charge of 0, its 6 nearest O (at first 1.97 to 2.26 Å away) move by up to 0.3 Å outwards and 0.1 Å inwards, and two O have formed a bond of 1.50 Å. At a charge of +1, with one unpaired electron and 97% of the atoms' spin on two O, its 6 nearest O (at first 1.97 to 2.26 Å away) move by up to 0.2 Å outwards and 0.2 Å inwards, and two O have formed a bond of 1.33 Å. At a charge of +3, with one unpaired electron and 63% of the atoms' spin on two O, one O atom nearby moves 3.4 Å, into the empty site, and then has 2 O at 1.40 Å.", "At a charge of +3, HSE06 leaves a force of 1.7 eV/Å, net of any in the perfect cell, on an atom, so that state might gain up to some tenths of an eV by relaxing. With self-interaction taken out, the study in r²SCAN traps a hole 2.63 eV from the valence-band top, at a charge of −1. Methods can differ by half an eV or more on such a carrier, even on one structure.", "At a charge of 0 or above, the vacancy's holes can bond the anions around it in many ways. So further starting structures brought those anions together, or moved one towards the empty site. The most promising new structures, if any, were also relaxed in r²SCAN, and count where it finds them clearly lower. A still lower one isn't ruled out. That near the valence-band top, and at so high a charge, (+3/+1) may not lie in the gap at all, given the error of the correction for the cell's size.", "HSE06 often makes so wide a gap too narrow, by a few tenths of an eV or, in the widest, by over 2 eV, so levels may lie further from one edge or both than is given, and one just inside the true gap may be missed."]}, "run_times": {"this_property": ["Our DFT code, r²SCAN single point (16 atoms, 48 k-points): 13 s on 4 vCPUs (Intel Xeon Platinum 8488C).", "Our DFT code, HSE06 single point with band energies (16 atoms, 81 k-points, bands at 3 k-points): 86 s on 16 vCPUs (AMD EPYC).", "Our DFT code, r²SCAN single point with band energies (16 atoms, 96 k-points, bands at 4 k-points): 8 s on 4 vCPUs (Intel Xeon 6975P-C).", "Our DFT code, r²SCAN DFPT Γ-point phonons, permittivity and Born charges with their ground state (16 atoms, 80 k-points, further k-points of its own for the field's response): 88 s on 4 vCPUs (Intel Xeon 6975P-C).", "pydefect, finite-size charge corrections, 67 runs: 2 to 4 s each on 4 vCPUs (AMD EPYC), summing to 3.0 min.", "Its runs, timed or not, include those on the perfect crystal, and the semilocal search for the defect's structures."]}}